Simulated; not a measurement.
{"formula": "AgGaIBr3", "space_group": "P1", "property": "band gap under pressure", "method": {"name": "r²SCAN+rVV10, from cells of slightly less and more volume with the shape and atoms relaxed, at 0 K", "program": "dft", "known_error": "In our tests of r²SCAN on nine mostly stiff crystals without moments, the gap's dE/d ln V was on average 1.0 eV from the measured one and its dE/dP 7 meV per GPa, though a soft crystal's error per GPa can be many times that."}, "notes": ["The slopes leave out spin–orbit coupling, which can change them.", "The remaining notes are on the crystal's structure and ground state.", "r²SCAN+rVV10 puts Cu's and Ag's filled d levels too high, so such a compound's gap is typically 1 to 2 eV too narrow, and can close.", "With spin–orbit coupling a gap in r²SCAN+rVV10 is usually too narrow, so it needn't be nearer the real one than the gap without."], "values": {"gap_slope_with_pressure_meV_per_GPa": -89.1, "gap_slope_with_log_volume_eV": 1.12, "least_direct_gap_slope_with_log_volume_eV": 1.43, "hydrostatic_bulk_modulus_GPa": 12.5}, "structure": {"cell": {"a": 6.004, "b": 5.987, "c": 6.795, "alpha": 113.6, "beta": 114.41, "gamma": 91.96}, "sites": [["Ag", "1a", 0, 0, 0], ["Ga", "1a", 0.2577, 0.7558, 0.4979], ["I", "1a", 0.8548, 0.4097, 0.249], ["Br", "1a", 0.1723, 0.1188, 0.7347], ["Br", "1a", 0.3896, 0.852, 0.2535], ["Br", "1a", 0.5792, 0.6228, 0.7349]], "relaxed_in": "r²SCAN+rVV10", "starting_structure": "a calculated one from the Open Quantum Materials Database"}, "ground_state": {"method": "r²SCAN+rVV10", "program": "dft", "energy_above_hull_meV_per_atom": 1, "band_gap_eV": 2.99, "band_gap_with_spin_orbit_eV": 2.86, "magnetic_order": "none"}, "notes_on_the_results": {"notes": ["With 2% less and more volume (steps of 0.02 in ln V), and the shape and atoms relaxed, the pressure changes by +0.27 and −0.23 GPa, which is a bulk modulus of 12.5 GPa. Each 1% of volume changes a by 0.40%, b by 0.50% and c by 0.19%, and the angles too.", "The r²SCAN+rVV10 gap changes by −25 meV when squeezed and by +20 meV when stretched, so dE/d ln V is 1.12 eV and dE/dP is −89.1 meV per GPa.", "The least direct gap changes by −30 meV when squeezed and by +28 meV when stretched, so its dE/d ln V is 1.43 eV and its dE/dP is −113.8 meV per GPa."]}, "run_times": {"this_property": ["r²SCAN+rVV10 relaxation in a fixed cell, 11 runs (6 atoms, 216 k-points): from 11 s (1 step) to 47 s (5 steps) on 16 vCPUs, summing to 5.1 min.", "r²SCAN+rVV10 single point with band energies, 3 runs (6 atoms, 4×4×4 k-mesh): from 9 s to 12 s (both of those: bands at 96 k-points) on 16 vCPUs (Intel Xeon), summing to 33 s.", "Together these used 90 vCPU-minutes."]}}